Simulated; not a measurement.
{"film": "amorphous InGaZnO₄ (cooled at 3 K/ps)", "defect": "an oxygen vacancy", "method": "Plane-wave PAW DFT in VASP 6.6.1, with the potentials In_d, Ga_d_GW, Zn, O and H, at 450 eV, in a periodic amorphous cell of about 72 metal atoms, made self-consistent at the one k-point (¼, ¼, ¼). Each run begins with a rough one in PBEsol, which in a charged cell gives a BRMIX warning, as it starts from neutral atoms. Every run is a single point at a structure that r²SCAN relaxed in our DFT code, in a cell that a learned potential had quenched. A defect's structure is a minimum from a search about one site. It needn't be the lowest there, nor its charge the stable one. The cell has one defect for about 100 O, and a uniform background cancels any charge. Its O are matched to the perfect film's by the least movement, which also names any vacant site, and a distance from the defect is from the nearest of that site and its H. r²SCAN and LAK are meta-GGAs, and HSE06 is a screened hybrid. A shift is a core electron's binding energy, as XPS sees it, less its element's mean in the perfect cell. An initial-state shift has no hole, and is that of the depth of r²SCAN's 1s level, for the metals too. A shift with the hole comes from the cost in total energy of taking an electron from one atom's O 1s, In 3d, Ga 2p or Zn 2p shell and out of the cell, while the valence electrons relax, without spin, and the atoms and the other core electrons are held. That cost less the 1s level's depth is set against its mean over eight O, or two atoms of that metal, drawn at random from the perfect cell, and the difference is added to the initial-state shift. A defect's cell is aligned with the perfect one on the levels of the half of the atoms that lie furthest from the defect. The atoms described are any hydroxyl's O, the nearest metal to any H on metal and, where electrons are trapped, the nearby metal or pair of metals whose spheres gain most s electrons in r²SCAN. Beside an H, those must also match the metals that hold the electrons in our DFT code. If that leaves no O or no metal, the most changed one is added, which is that within 4 Å whose 1s level the defect moves most, up or down. In, Ga and Zn count as bonded to O within 2.65, 2.35 and 2.5 Å, and to H within 2.45, 2.2 and 2.25, and H to O within 1.3.", "film's_making": "The film is modelled by 8 cubic, periodic and stoichiometric cells of 168 atoms, with no surface and no hydrogen of their own. A learned potential cooled each from a melt, at 3 K/ps from 1,900 to 700 K, at no pressure. r²SCAN relaxed the cells to zero pressure, though a cube keeps a shear stress of about 1 GPa, and aged them: it put a vacancy (neutral, and +2) or a proton at each O, or a hydride beside each metal atom, relaxed, undid that and relaxed again, and kept any form that was over 0.04 eV lower with no O–O or metal–metal bond. A wider search can still find lower ones. A sputtered or ALD film isn't made so, and its structure may differ.", "known_errors": "An initial-state shift can have the wrong sign beside a defect: in our first 450 or so defects, r²SCAN's hole added 0.4 to 1.0 eV at a hydroxyl, and took 0.3 to 1.0 eV from a metal with trapped electrons, 0.2 ± 0.1 from a hydride's metal and 0.1 ± 0.2 from an O beside a vacancy. Beside a charged defect that was alone, with no free carriers, the shifts would be roughly 0.2 eV higher for each positive charge and lower for each negative one, which can be 100% of them, and that isn't added. The few drawn atoms leave the zero of the shifts with a hole unsure by about 0.04 eV, or 8% of a shift of 0.5 eV. In five defects' cells, a cutoff of 600 eV or four k-points moved r²SCAN's shifts by at most 0.01 eV, or 2% of their mean size. Between gases, such shifts were within about 5% of those of PySCF with all electrons, though each metal had only two or three gases. No larger cell was tried, and no second code has repeated a film.", "lab_check": "Against hydroxyls' measured O 1s shifts in eight crystalline hydroxides and oxyhydroxides, r²SCAN's were 14% (0.16 eV) off on average, mostly too small, which passes our bar of 25%. LAK's and HSE06's were 12% off. In amorphous InGaZnO₄, ZnGa₂O₄ and ZnAl₂O₄, seven separations of O 1s from a metal's line, less the same in that metal's own oxide, were 92% (0.23 eV) off in r²SCAN, which misses that bar, though the sources themselves scatter by 0.1 to 0.3 eV. The shifts of metal–metal bonds in GaSe and InSe had the right sign and were 33% too small, but are too few for a test. No shift at a vacancy or a hydride was checked.", "series": "XPS shifts: oxygen vacancies in amorphous InGaZnO₄ (cooled at 3 K/ps)", "cell": {"name": "cell 2, site 90", "atoms_with_no_defect": "In24 Ga24 Zn24 O96", "side_Å": 12.95, "film's_density_g/cm³": 5.88}, "charge": "+2", "metals_about_the_vacant_site_in_the_perfect_film": "InGaZn2", "atoms_within_4_Å_of_the_defect_or_described_below,_by_their_numbers_in_this_cell,_xyz_in_Å": "the vacant site: 0.00 0.00 0.00; O 77: 1.66 -0.56 -0.34; Zn 57: -2.03 -0.13 0.66; Zn 52: 0.71 1.75 1.10; Ga 37: 1.25 0.68 -1.67; In 21: 0.72 -2.10 0.62; O 109: -1.16 1.93 0.51; O 129: -0.79 -1.19 1.96; O 76: -0.03 -0.29 -2.68; O 120: -2.51 -0.50 -1.13; Ga 35: -1.28 -1.45 -2.11; O 101: 1.79 0.61 2.23; O 75: 2.20 1.94 -0.40; O 116: -0.68 -2.75 -0.90; O 103: 0.37 2.50 -2.05; Ga 45: -1.15 2.99 -1.01; In 14: 3.35 0.42 0.63; Zn 63: 1.07 -0.85 3.33; O 148: -3.07 0.48 2.16; O 79: 2.52 0.45 -2.99; O 88: 1.99 -2.47 2.41", "about_this_form": ["A wider search in r²SCAN has since found a lower form at this site and charge.", "The perfect film here is a lower form of the cell, to which the search for this defect led, though the drawn atoms are the first form's."], "atoms": [{"line": "O 1s of atom 103", "is": "the most changed O within 4 Å", "neighbours_(and_how_many_O_each_metal_has)": "Ga at 1.90 Å (4 O), Ga at 2.06 Å (5 O), In at 2.17 Å (5 O), In at 2.27 Å (5 O)", "from_the_defect_Å": 3.26, "in_the_perfect_film": "Ga at 1.86 Å (4 O), In at 2.06 Å (5 O), In at 2.20 Å (5 O)", "moved_from_there_Å": 0.25, "initial-state_shift_in_r²SCAN_eV": 0.55, "of_which_the_change_from_the_perfect_film_eV": 0.69, "shift_with_the_hole_eV": {"r²SCAN": 0.51, "LAK": 0.53, "HSE06": 0.54}}, {"line": "Zn 2p of atom 57", "is": "the most changed metal within 4 Å", "neighbours": "O at 1.89, 1.93, 2.09 and 2.23 Å; nearest metal Zn at 2.91 Å", "from_the_defect_Å": 2.14, "in_the_perfect_film": "O at 1.90, 1.97, 2.00 and 2.05 Å; nearest metal Zn at 2.84 Å", "moved_from_there_Å": 0.58, "initial-state_shift_in_r²SCAN_eV": 0.51, "of_which_the_change_from_the_perfect_film_eV": 0.51, "shift_with_the_hole_eV": {"r²SCAN": 0.45, "LAK": 0.5, "HSE06": 0.46}}], "other_atoms_within_4_Å": {"columns": "the atom (and its neighbours), its distance from the defect in Å, its initial-state shift in r²SCAN, and the change in that from the perfect film, in eV", "rows": ["O 77 (In2Ga, was In3Ga) 1.79 -0.18 -0.46", "Zn 52 (4 O, was 5 O) 2.18 0.68 0.51", "Ga 37 (5 O) 2.20 0.03 0.09", "In 21 (6 O) 2.31 0.00 -0.20", "O 109 (GaZn3) 2.31 0.94 0.67", "O 129 (In2GaZn2, was In2GaZn) 2.43 0.28 0.27", "O 76 (Ga2Zn) 2.69 -0.07 0.15", "O 120 (InGaZn) 2.79 0.01 0.07", "Ga 35 (4 O) 2.87 -0.34 0.04", "O 101 (InGaZn2) 2.92 -0.04 0.03", "O 75 (In2GaZn) 2.96 0.22 0.08", "O 116 (InGaZn2) 2.98 0.35 -0.07", "Ga 45 (4 O) 3.36 0.57 0.51", "In 14 (6 O) 3.43 -0.09 -0.12", "Zn 63 (5 O, was 4 O) 3.60 0.11 -0.07", "O 148 (InZn3) 3.79 0.11 -0.01", "O 79 (Ga2Zn) 3.94 -0.35 0.22", "O 88 (In2GaZn, was In2Ga) 3.98 0.17 0.32"]}, "initial-state_shifts_in_r²SCAN_of_the_cell's_95_O": {"mean_change_from_the_perfect_film_of_the_12_within_4_Å_eV": 0.16, "greatest_eV": {"here": 1.15, "at_the_same_sites_in_the_perfect_film": 1.01}, "number_over_+0.8_eV": {"here": 5, "at_the_same_sites_in_the_perfect_film": 2}}, "rough_addition_to_the_shifts_beside_the_defect_if_it_were_alone,_with_no_background_or_free_carriers,_as_a_point_charge_in_the_film's_calculated_static_permittivity_eV": 0.4, "mean_seconds_for_one_hole_on_16_vCPUs,_with_the_last_two_starting_from_r²SCAN's_orbitals": {"the start in PBEsol": 206, "r²SCAN": 378, "LAK": 449, "HSE06": 2390}, "run_times": ["r²SCAN ground state, with core levels and field gradients, in VASP, 2 runs (167 to 168 atoms): 637 to 924 s each on 16 vCPUs (AMD EPYC, Intel Xeon).", "single points with a core hole in r²SCAN, then LAK, then HSE06, in VASP, 2 runs (167 atoms): 3,117 to 3,734 s each on 16 vCPUs (Intel Xeon).", "LAK ground state, with core levels and field gradients, in VASP (167 atoms): 764 s on 16 vCPUs (Intel Xeon).", "HSE06 ground state, with core levels and field gradients, in VASP (167 atoms): 2,950 s on 16 vCPUs (Intel Xeon)."]}